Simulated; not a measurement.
{"formula": "Sc7Ga2Te2", "space_group": "Imm2", "property": "altermagnetism and spin splitting", "method": {"name": "r²SCAN", "program": "dft", "known_error": "Its classing of a given order agreed with a second analysis for all 137 antiferromagnets in our tests, so it is as sure as the calculated order and structure."}, "notes": ["The values leave out spin–orbit coupling."], "caution": "The crystal's structure or ground state is in some doubt; see the notes after the results.", "structure": {"cell": {"a": 4.068, "b": 13.849, "c": 8.897}, "sites": [["Sc", "2a", 0, 0, 0], ["Sc", "4d", 0, 0.1316, 0.4001], ["Sc", "4d", 0, 0.315, 0.6136], ["Sc", "4d", 0, 0.3531, 0.2472], ["Ga", "4d", 0, 0.2314, 0.9227], ["Te", "2a", 0, 0, 0.6576], ["Te", "2b", 0, 0.5, 0.7593]], "relaxed_in": "r²SCAN", "starting_structure": "a calculated one from the Alexandria database"}, "values": {"is_altermagnet": false, "largest_spin_moment_within_a_sphere_μB": 0.33}, "ground_state": {"method": "r²SCAN", "program": "dft", "energy_above_hull_meV_per_atom": 18, "magnetic_order": "antiferromagnetic"}, "notes_on_the_results": {"notes": ["In the calculated order, spins are parallel out to 3.70 Å, and opposed in all of the Sc1–Sc2 pairs at 4.00 Å and in none of the Sc1–Sc1 pairs at 4.07 Å. An element's sites are numbered as they come in the structure. The real crystal's pattern can be another.", "It isn't an altermagnet, since a translation takes one spin's atoms to the other's, which makes the two spins' bands the same at every k-point. None of the orders that were searched is one.", "The remaining notes are on the crystal's structure and ground state.", "DFT often gives a metal weak moments that the real one lacks, so this one's may not be real."]}}